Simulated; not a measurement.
{"title": "On MgF₂(110), one Mg atom takes 1 OiPr in exchange for the surface's halide", "sort": "ligand exchange", "process": "A model of a step in thermal atomic layer etching. Materials and reagents are varied systematically, so this pair needn't be a known or workable etch.", "surface": "MgF₂(110). The reacting atom is one of the top Mg atoms, chosen for its low coordination. It starts with 5 F as neighbours, of which no F is terminal.", "notation": "Each energy is that of its equation's right side less the left, so it's negative where energy is released. What isn't in square brackets is a gas. OiPr is isopropoxide.", "series": [{"series": "On fluorides and fluorinated surfaces, a metal atom takes 1 OiPr in exchange for the surface's halide", "what_changes": "the surface", "here": "MgF₂(110)"}, {"series": "On MgF₂(110), one Mg atom takes 1 of an anionic ligand in exchange for the surface's halide", "what_changes": "the ligand", "here": "OiPr"}, {"series": "On MgF₂(110), one Mg atom takes one OiPr after another", "what_changes": "their number", "here": 1}], "method": {"slab": "The slab was cut from the crystal, at r²SCAN+rVV10's lattice, as a stoichiometric and nonpolar one whose ending the learned potential PET-MAD chose. Both its sides were relaxed in r²SCAN+rVV10 before its lowest atoms were held. For this record DFT relaxed all but the 40 held atoms of the slab's 144 (Mg₄₈F₉₆), in a periodic cell of 13.02 by 13.78 Å at 62° (1.58 nm²) that is 30 Å high.", "dft": "Plane-wave PAW DFT in our DFT code, with a cutoff of 570 eV (around which the plane waves fade out), the Γ point alone, Gaussian smearing of 0.02 eV and a dipole correction. Each gas is one molecule in a box, at the same cutoff. Structures were converged on r²SCAN+rVV10's own forces, to 0.03 eV/Å unless a doubt says otherwise, by our optimiser, in which a learned potential only chooses the next point. Each energy is then a single point with a search for lower electronic states, magnetic ones included. The values in HSE06-D3(BJ), rev-vdW-DF2, RPBE and ωB97M-V are such single points on r²SCAN+rVV10's structures, and not those methods' own minima or saddles. RPBE has no dispersion term, so can put a state that dispersion binds, as it does a large adsorbed molecule, far too high.", "search": "Each changed surface was searched with the potential PET-MAD-S 1.6, learned from r²SCAN without spin, with D3(BJ) added, in 144 to 528 relaxations from random starts, short hot dynamics, ligands placed anew and hops of anions. Only forms in which every ligand is whole and bonded to the reacting atom, and no other metal atom has moved by over 1.6 Å, were counted. Those counts include a deeper search, from new starts and with more moves of anions, for the surface without its Mg atom and 2 F. The vacancy was also searched without the limit on moves. Molecules' shapes and spins were searched with the learned potential OrbMol-v2. DFT relaxed the lowest one or few of each, and its own lowest is given. A lower form may exist.", "crystal": "The bulk crystal is MgF₂ in the space group P4_2/mnm, relaxed in r²SCAN+rVV10, with a 5×5×7 mesh of k-points."}, "known_errors": ["This sort missed our check against the temperatures at which chlorosilanes and TiCl₄ begin to etch fluoride powders, which tests only an order. Over 17 cases, the energy of an atom's whole removal from one flat face in r²SCAN+rVV10 put 28 of 38 like pairs (74%) in the measured order, where the mark was 75% and chance gives 50%. Those cases rest on seven slabs, and no other ligand or sort of surface was tested.", "A search with twice the effort and another seed led DFT to a form of one of the changed surfaces over 0.1 eV lower in 11 of 46 repeated cases (by up to 1.33 eV). Those repeats were made without any deeper search. On halides, slabs with 1.5 to 2.1 times the atoms changed 12 cases' energies by 0.076 eV on average (2.1% of their mean size), and by at most 0.22. VASP, on the same structures and where it found the same total moments, changed 26 cases' energies by 0.035 eV on average (1.3% of their mean size), and by at most 0.18. A finer k-mesh changed 24 cases' energies by 0.007 eV on average (0.2% of their mean size), and by at most 0.08.", "With two or more ligands on the atom, one search alone can miss a far lower form. ", "Molecules and crystals passed our check of the changes between like cases, against measured or tabulated enthalpies, which include the vibrations that these energies lack. r²SCAN+rVV10's mean errors, with their shares of the enthalpies' mean size, were 0.17 eV (5%) for 19 sublimations of halides, 0.10 eV (9%) for 13 gaseous dimers and adducts, 0.31 eV (33%) for 9 gas reactions that each exchange two to four F for Cl (half of it from InF₃ alone) and 0.33 eV (35%) for 4 reactions that form gaseous acetylacetonates. In the first two groups its values mostly lie above the enthalpies. On r²SCAN+rVV10's structures the four shares were 4, 8, 50 and 52% in HSE06-D3(BJ); 11, 10, 39 and 46% in rev-vdW-DF2; 43, 42, 41 and 53% in RPBE; 4, 5, 35 and 24% in ωB97M-V.", "Energies are electronic ones, extrapolated to no smearing, with no zero-point, thermal or entropy terms and no spin–orbit coupling. They hold for this slab and coverage, and the slab's size wasn't varied for this case.", "These are differences between minima. No barrier was calculated, nor any decomposition of the ligands, and each gas is the one written molecule, though some would condense or form larger ones."], "values": [{"quantity": "energy to take up the last ligand from its acid", "definition": "[the starting surface] + iPrOH → [the surface with 1 OiPr on its Mg atom and 1 F fewer] + HF", "eV": {"r²SCAN+rVV10": 0.34, "HSE06-D3(BJ)": 0.27, "rev-vdW-DF2": 0.41, "RPBE": 1.13, "ωB97M-V": 0.29}, "agreement": "The 4 methods with dispersion agree on the sign, and span 0.14 eV, or 41% of r²SCAN+rVV10's value. RPBE, without dispersion, has the same sign as r²SCAN+rVV10."}, {"quantity": "energy for the atom to leave with its ligands", "definition": "[the surface with 1 OiPr on its Mg atom and 1 F fewer] → [the surface without its Mg atom and 2 F] + MgF(OiPr)", "eV": {"r²SCAN+rVV10": 6.52, "HSE06-D3(BJ)": 6.3, "rev-vdW-DF2": 5.67, "RPBE": 3.95, "ωB97M-V": 6.31}, "agreement": "The 4 methods with dispersion agree on the sign, and span 0.85 eV, or 13% of r²SCAN+rVV10's value. RPBE, without dispersion, has the same sign as r²SCAN+rVV10."}, {"quantity": "energy for the atom to leave as its plain halide", "definition": "[the starting surface] → [the surface without its Mg atom and 2 F] + MgF₂", "eV": {"r²SCAN+rVV10": 6.21, "HSE06-D3(BJ)": 5.95, "rev-vdW-DF2": 5.42, "RPBE": 4.37, "ωB97M-V": 5.95}, "agreement": "The 4 methods with dispersion agree on the sign, and span 0.79 eV, or 13% of r²SCAN+rVV10's value. RPBE, without dispersion, has the same sign as r²SCAN+rVV10."}, {"quantity": "energy of the whole removal from this site", "definition": "[the starting surface] + iPrOH → [the surface without its Mg atom and 2 F] + MgF(OiPr) + HF", "eV": {"r²SCAN+rVV10": 6.86, "HSE06-D3(BJ)": 6.57, "rev-vdW-DF2": 6.08, "RPBE": 5.08, "ωB97M-V": 6.6}, "agreement": "The 4 methods with dispersion agree on the sign, and span 0.78 eV, or 11% of r²SCAN+rVV10's value. RPBE, without dispersion, has the same sign as r²SCAN+rVV10."}, {"quantity": "energy of the vacancy's healing", "definition": "[the surface without its Mg atom and 2 F] → [the surface without its Mg atom and 2 F, with its other metal atoms free to change sites]", "eV": {"HSE06-D3(BJ)": -0.99, "rev-vdW-DF2": -1.0, "RPBE": -0.99, "ωB97M-V": -1.03}}, {"quantity": "energy of the whole removal from the bulk crystal", "definition": "[one Mg atom's share of the bulk crystal] + iPrOH → MgF(OiPr) + HF", "eV": {"r²SCAN+rVV10": 5.03, "HSE06-D3(BJ)": 4.85, "rev-vdW-DF2": 4.47, "RPBE": 3.75, "ωB97M-V": 4.82}, "agreement": "The 4 methods with dispersion agree on the sign, and span 0.56 eV, or 11% of r²SCAN+rVV10's value. RPBE, without dispersion, has the same sign as r²SCAN+rVV10."}], "notes": ["The energies of leaving and removal are to the vacancy at the atom's own site. Adding the energy of healing gives them once its neighbours have moved."], "states": {"about": "All of these are r²SCAN+rVV10's, unless a key names another method. An atom's number is its place in the cell, and a bonded neighbour is any atom within about 1.3 times the sum of the covalent radii. A slab's gap and edges are those of the whole thin slab at its k-points, surface states and underside included, so they aren't the material's own. Where a molecule has no bound empty level, its LUMO is a state of its box. The dipole is the whole cell's, and is positive where its positive end is on top. Numbers differ from state to state. Positions are those of the reacting atom, its ligands and their bonded neighbours, or of the atoms around a vacancy, with the vacuum along +z.", "each": [{"state": "the starting surface", "formula": "Mg₄₈F₉₆", "bonded_neighbours_Å": {"Mg47": "F111 1.91, F96 1.96, F128 1.96, F121 1.96, F118 1.96"}, "bonds_that_tie_it_to_the_surface_Å": {"Mg47": [1.91, 1.96, 1.96, 1.96, 1.96]}, "bader_charges_e": {"Mg47": 1.8}, "gap_eV": {"r²SCAN+rVV10": 6.8, "HSE06-D3(BJ)": 8.13}, "band_edges_from_the_vacuum_eV": {"r²SCAN+rVV10": {"highest_filled": -9.19, "lowest_empty": -2.39}, "HSE06-D3(BJ)": {"highest_filled": -10.33, "lowest_empty": -2.2}}, "dipole_e_Å": 0.01, "positions_Å": "Mg47 3.25 3.04 13.72; F96 2.03 4.55 13.90; F111 3.25 3.04 11.81; F118 4.48 1.52 13.90; F121 4.49 4.55 13.90; F128 2.03 1.52 13.91"}, {"state": "the surface with 1 OiPr on its Mg atom and 1 F fewer", "formula": "Mg₄₈C₃H₇OF₉₅", "other_starts_relaxed_by_dft_lie_higher_by_eV": [0.34, 0.34, 0.35], "bonded_neighbours_Å": {"Mg47": "F110 1.93, F117 1.97, F120 1.98, F127 2.00, O144 2.02, C147 2.61"}, "bonds_that_tie_it_to_the_surface_Å": {"Mg47": [1.93, 1.97, 1.98, 2.0]}, "ligands'_bonds_to_metal_atoms_Å": ["OiPr: O144–Mg22 2.11, O144–Mg47 2.02, O144–Mg48 2.02"], "rise_from_its_starting_place_Å": 0.04, "bader_charges_e": {"Mg47": 1.78, "O144": -1.38, "sum over the ligands": -0.83}, "gap_eV": {"r²SCAN+rVV10": 6.0, "HSE06-D3(BJ)": 7.05}, "band_edges_from_the_vacuum_eV": {"r²SCAN+rVV10": {"highest_filled": -7.88, "lowest_empty": -1.88}, "HSE06-D3(BJ)": {"highest_filled": -8.74, "lowest_empty": -1.69}}, "dipole_e_Å": 0.43, "positions_Å": "Mg22 0.06 4.55 13.98; Mg47 3.29 3.04 13.76; Mg48 3.29 6.07 13.76; F110 3.20 3.04 11.83; F117 4.51 1.50 13.85; F120 4.57 4.55 13.66; F127 2.03 1.49 13.88; O144 2.12 4.56 14.42; C145 2.27 4.56 15.89; C146 3.00 5.81 16.34; C147 3.00 3.30 16.34; H148 1.27 4.56 16.32; H149 4.04 5.85 15.97; H150 2.44 6.71 16.06; H151 3.09 5.83 17.43; H152 2.44 2.41 16.06; H153 3.09 3.28 17.43; H154 4.04 3.26 15.97"}, {"state": "iPrOH", "formula": "C₃H₈O", "bonded_neighbours_Å": {"H1": "O2 0.96"}, "bader_charges_e": {"H1": 0.55, "O2": -1.11}}, {"state": "HF", "formula": "HF", "bonded_neighbours_Å": {"H1": "F2 0.92"}, "bader_charges_e": {"H1": 0.72, "F2": -0.72}}, {"state": "the surface without its Mg atom and 2 F", "formula": "Mg₄₇F₉₄", "other_starts_relaxed_by_dft_lie_higher_by_eV": [0.09, 0.3], "bonded_neighbours_Å": {"F109": "Mg31 1.88, Mg29 1.89", "F94": "Mg47 1.87, Mg22 1.88", "F116": "Mg46 1.85, Mg34 1.88", "F125": "Mg20 1.86, Mg46 1.88", "Mg47": "F94 1.87, F131 1.89, F112 1.94, F97 2.03, F121 2.07", "Mg36": "F130 1.87, F131 1.88, F117 1.92, F119 2.04, F118 2.06", "Mg22": "F94 1.88, F127 1.89, F96 1.94, F126 1.98, F95 2.09", "Mg20": "F125 1.86, F133 1.90, F124 1.94, F126 1.99, F93 2.02"}, "gap_eV": {"r²SCAN+rVV10": 6.23, "HSE06-D3(BJ)": 7.53}, "dipole_e_Å": 0.28, "positions_Å": "Mg20 -0.02 1.34 13.72; Mg22 0.05 4.73 13.71; Mg36 6.48 4.38 13.76; Mg47 3.29 5.99 13.79; F94 1.91 4.73 13.98; F109 3.29 3.06 11.81; F116 4.62 1.34 13.96; F125 1.82 1.34 13.99"}, {"state": "MgF(OiPr)", "formula": "MgC₃H₇OF", "bonded_neighbours_Å": {"Mg1": "F2 1.75, O3 1.76"}, "bader_charges_e": {"Mg1": 1.77, "F2": -0.89, "O3": -1.46}, "homo_lumo_gap_eV": {"r²SCAN+rVV10": 4.58, "HSE06-D3(BJ)": 5.24}, "positions_Å": "Mg1 7.45 10.43 7.97; F2 6.30 11.70 8.30; O3 8.58 9.14 7.60; C4 9.54 8.14 7.44; C5 9.41 7.10 8.54; C6 10.94 8.75 7.42; H7 9.38 7.64 6.47; H8 9.59 7.56 9.52; H9 8.40 6.68 8.55; H10 10.12 6.29 8.41; H11 11.14 9.24 8.38; H12 11.70 7.99 7.26; H13 11.02 9.50 6.63"}, {"state": "MgF₂", "formula": "MgF₂", "bonded_neighbours_Å": {"Mg1": "F3 1.74, F2 1.74"}, "bader_charges_e": {"Mg1": 1.78, "F3": -0.89}}, {"state": "the surface without its Mg atom and 2 F, with its other metal atoms free to change sites", "formula": "Mg₄₇F₉₄", "bonded_neighbours_Å": {"Mg22": "F95 1.91, F110 1.92, F120 1.97, F117 1.98, F127 1.99", "F110": "Mg22 1.92, Mg29 1.98, Mg31 1.99", "F117": "Mg46 1.95, Mg22 1.98, Mg34 2.05", "F95": "Mg22 1.91, Mg47 1.91", "F127": "Mg46 1.99, Mg22 1.99, Mg20 2.01", "F120": "Mg22 1.97, Mg47 1.97, Mg36 1.98", "Mg20": "F94 1.87, F133 1.90, F126 1.96, F93 2.01, F127 2.01", "Mg24": "F97 1.87, F128 1.90, F100 1.96, F99 2.01, F98 2.01"}, "gap_eV": {"r²SCAN+rVV10": 6.66, "HSE06-D3(BJ)": 7.96}, "dipole_e_Å": 0.46}]}, "run_times": ["r²SCAN+rVV10 relaxation in our DFT code, with the learned potential PET-MAD choosing the steps, 9 runs (141 to 154 atoms): 34 to 240 s each on 16 vCPUs (AMD EPYC, Intel Xeon).", "r²SCAN+rVV10 single point in our DFT code, with a search for lower electronic states, 9 runs (141 to 154 atoms): 56 to 324 s each on 16 vCPUs (AMD EPYC, Intel Xeon).", "search for low forms with the learned potential PET-MAD and D3(BJ), 5 runs (141 to 154 atoms): 1,736 to 3,923 s each on 16 vCPUs (AMD EPYC, Intel Xeon).", "search for low forms with the learned potential PET-MAD and D3(BJ) (144 atoms): 3,133 s on 32 vCPUs (AMD EPYC).", "rev-vdW-DF2 single point in our DFT code, with a search for lower electronic states, 4 runs (141 to 154 atoms): 37 to 75 s each on 16 vCPUs (AMD EPYC).", "RPBE single point in our DFT code, with a search for lower electronic states, 4 runs (141 to 154 atoms): 31 to 68 s each on 16 vCPUs (AMD EPYC, Intel Xeon).", "HSE06-D3(BJ) single point in our DFT code, with a search for lower electronic states (144 atoms): 17 s on one H100.", "ωB97M-V single point in our DFT code, with a search for lower electronic states, 3 runs (141 to 144 atoms): 32 to 34 s each on one H200.", "HSE06-D3(BJ) single point in our DFT code, with a search for lower electronic states (154 atoms): 896 s on 16 vCPUs (Intel Xeon).", "ωB97M-V single point in our DFT code, with a search for lower electronic states (154 atoms): 1,266 s on 16 vCPUs (AMD EPYC).", "search for a molecule's low forms with the learned potential OrbMol-v2, 4 runs (2 to 13 atoms): 16 to 24 s each on 8 vCPUs (AMD EPYC).", "r²SCAN+rVV10 relaxation of a molecule in our DFT code, with the learned potential OrbMol-v2 choosing the steps, 4 runs (2 to 13 atoms): 12 to 31 s each on 16 vCPUs (AMD EPYC).", "r²SCAN+rVV10 single point of a molecule in our DFT code, with a search for lower electronic states, 4 runs (2 to 13 atoms): 31 to 125 s each on 8 vCPUs (AMD EPYC, Intel Xeon).", "rev-vdW-DF2 single point of a molecule in our DFT code, with a search for lower electronic states, 4 runs (2 to 13 atoms): 17 to 98 s each on 8 vCPUs (AMD EPYC, Intel Xeon).", "RPBE single point of a molecule in our DFT code, with a search for lower electronic states, 4 runs (2 to 13 atoms): 9 to 51 s each on 8 vCPUs (AMD EPYC, Intel Xeon).", "HSE06-D3(BJ) single point of a molecule in our DFT code, with a search for lower electronic states, 3 runs (2 to 12 atoms): 19 to 32 s each on 8 vCPUs (AMD EPYC).", "a run of our DFT code that needed more memory (12 atoms): 41 s on 8 vCPUs (AMD EPYC).", "ωB97M-V single point of a molecule in our DFT code, with a search for lower electronic states (12 atoms): 16 s on one H200.", "ωB97M-V single point of a molecule in our DFT code, with a search for lower electronic states, 2 runs (2 to 3 atoms): 62 to 66 s each on 8 vCPUs (AMD EPYC).", "HSE06-D3(BJ) single point in our DFT code, with a search for lower electronic states, 2 runs (141 atoms): 14 to 17 s each on one H200.", "HSE06-D3(BJ) single point of a molecule in our DFT code, with a search for lower electronic states (13 atoms): 44 s on 16 vCPUs (Intel Xeon 6975P-C).", "ωB97M-V single point of a molecule in our DFT code, with a search for lower electronic states (13 atoms): 110 s on 16 vCPUs (AMD EPYC).", "r²SCAN+rVV10 single point of the bulk crystal in our DFT code, with a search for lower electronic states (6 atoms): 4 s on 16 vCPUs (AMD EPYC).", "rev-vdW-DF2 single point of the bulk crystal in our DFT code, with a search for lower electronic states (6 atoms): 4 s on 16 vCPUs (AMD EPYC).", "RPBE single point of the bulk crystal in our DFT code, with a search for lower electronic states (6 atoms): 3 s on 16 vCPUs (AMD EPYC).", "HSE06-D3(BJ) single point of the bulk crystal in our DFT code, with a search for lower electronic states (6 atoms): 53 s on 16 vCPUs (AMD EPYC).", "ωB97M-V single point of the bulk crystal in our DFT code, with a search for lower electronic states (6 atoms): 18 s on one H200."]}